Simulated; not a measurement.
{"formula": "RhGa", "space_group": "Pm-3m", "property": "relaxed structure and ground state", "method": {"name": "LAK", "program": "VASP 6.6.1", "in_general": "The crystal is relaxed with density functional theory in VASP, a plane-wave PAW code, using LAK, a meta-GGA functional, with spin. DFT starts from a learned potential's guess (PET-MAD or PET-OMat) where that lies near the starting structure, and from the starting structure too where the guess goes far. A few collinear magnetic orders are tried wherever a moment survives, and the relaxation keeps the starting symmetry unless such an order lowers it. All this is at 0 K, for perfectly ordered crystals, without zero-point energy, spin–orbit coupling, a Hubbard U or long-range dispersion forces. VASP gives the energies, forces and stresses, and our own optimiser moves the atoms and the cell, with the stress corrected for the finite cutoff."}, "structure": {"cell": {"a": 3.045}, "sites": [["Rh", "1a", 0, 0, 0], ["Ga", "1b", 0.5, 0.5, 0.5]], "relaxed_in": "LAK", "starting_structure": "a measured one from the Crystallography Open Database", "before_relaxation": {"space_group": "Pm-3m", "cell": {"a": 3.003}, "sites": [["Rh", "1a", 0, 0, 0], ["Ga", "1b", 0.5, 0.5, 0.5]]}}, "values": {"volume_Å3_per_atom": 14.12, "density_g_per_cm3": 10.15, "formation_energy_eV_per_atom": -0.701, "band_gap_eV": 0.0, "magnetic_order": "none"}, "measured": ["Measured at an unlisted temperature: a = 3.003 Å (Schulz et al., Journal of Phase Equilibria, 1991; COD 1540930). The relaxed volume is 4.2% larger."], "notes_on_the_results": {"notes": ["Relaxed RhGa: space group Pm-3m, 2 atoms in the primitive cell, 14.12 Å³ per atom, 10.15 g/cm³", "Neighbours: Rh has 8 Ga at 2.64 Å and 6 Rh at 3.05 Å. Ga has 8 Rh at 2.64 Å and 6 Ga at 3.05 Å.", "Formation energy: −0.701 eV per atom, from fcc Rh (space group Fm-3m) and α-Ga (space group Cmce).", "Magnetism: no moments. No lower state came from starting with parallel spins. The first, coarse run had moments, which died in the relaxation.", "Band gap (LAK): none, so it is a metal. The density of states at the Fermi level, averaged over about 0.1 eV, is 0.31 per eV per atom."]}, "run_times": {"this_calculation": ["VASP, LAK single point, 3 runs (2 atoms, light settings): from 22 s (1,372 k-points) to 34 s (1,372 k-points, spin-polarised) on 4 vCPUs (Intel Xeon), summing to 84 s.", "The learned potential PET-OMat, finite-difference Hessian to precondition DFT's relaxation, 3 runs (2 atoms): 7 to 9 s each on 4 vCPUs (Intel Xeon), summing to 24 s.", "VASP, LAK relaxation, 3 runs (2 atoms, 3 steps): from 2.1 min (13×13×13 k-mesh, spin-polarised) to 2.3 min (4,000 k-points) on 4 vCPUs, summing to 6.6 min.", "VASP, LAK single point with band energies (2 atoms, 1,458 k-points, bands at 140 k-points): 56 s on 4 vCPUs (Intel Xeon).", "Together these used 37 vCPU-minutes."]}}